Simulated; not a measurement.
{"material": "amorphous SiO₂/largely crystalline HfO₂ with an oxide layer of Sr, at 3.6×10¹⁴ cations/cm²", "family": "thinner and thicker dipole layers between amorphous silica and largely crystalline hafnia", "design": {"dopant": "Sr", "codopant": null, "share": 50, "cations": 4}, "added_cations_1e14_per_cm2": {"Sr": 3.63}, "method": "Learned potentials made this structure. NEP89 quenched the two films, and PET-MAD relaxed them, and then, with every mass set to 25 u, melted the middle of the stack at 5000 K, held it at 3200 K for 4.5 ps, cooled it to 1400 K in 9 ps and then to 100 K, and relaxed it. r²SCAN at 500 eV (PAW, Γ point, dipole correction) then relaxed it for up to 12 steps, towards 0.12 eV/Å. Atoms tagged 0 stayed where the potentials put them, and those tagged 2 moved as one body. The undoped stacks' and crystalline oxides' values were calculated beforehand in the DFT code, with the same PAW files. A threshold shift is the vacuum step of a blank, which is the same stack with a layer of HfO₂, less this stack's. The blank's layer has as many cations as this one. What HSE06 adds to the blank is taken from a blank with eight. No cell was tested for whether bonds still join the silica to the hafnia.", "check_against_measurements": "At this dose the method failed its check. With La, Al and Y, mean shifts from the blank were 0.165 V off, where predicting no shift gives 0.166, though the three came out in the measured order. From the stack with no layer, which wasn't the check's zero, they were 0.05 V off. The measured values were interpolated or scaled from other doses, and the other elements and quantities are unchecked at this one. Measured with Sr alone, in other stacks: the most negative of five caps of unknown dose (Kirsch et al., Applied Physics Letters, 2008), whose shifts were 0.25 to 0.6 V in size (Sivasubramani et al., VLSI Symposium 2007).", "limits": "There is no silicon channel, gate metal or fixed charge, and the layer was put at the interface by hand. The potentials have no explicit long-range electrostatics. PET-MAD's energies favour large dipoles more than r²SCAN's do, so it probably exaggerates differences between layers. The slab's free faces can set its gap. The melt's height is fixed by an assumed volume for each oxide, which the added thickness mostly repeats.", "note": "This is one small glass. Its step scatters from glass to glass by 0.6 to 1.2 V, depending on the layer, so only the mean of many is a prediction. A state's shares are as the DFT code divides it among the atoms, and another division would give other shares.", "zero_of_the_shifts": "The blank only adds HfO₂ to HfO₂, which should shift nothing, yet its vacuum step lies 0.21 ± 0.05 V from that of the stack with no layer, for an unknown cause. So the zero of these shifts is unsure by about that much, and those from the blank were mostly more negative than the measured ones.", "threshold_shift_of_all_cells_V": {"mean": -0.639, "standard_error": 0.076, "cells": 128, "mean_from_the_stack_with_no_layer": -0.425}, "r2SCAN": {"vacuum_step_hafnia_less_silica_eV": -0.153, "slab_gap_eV": 3.649, "highest_filled_state_shares": {"O": 0.94, "Si": 0.0, "Hf": 0.04, "Sr": 0.01}, "lowest_empty_state_shares": {"O": 0.69, "Si": 0.21, "Hf": 0.05, "Sr": 0.05}, "threshold_shift_V": -1.276, "largest_force_left_eV_per_angstrom": 0.594, "dopants": {"Sr": {"effective_coordination_number": 5.1, "oxygen_bond_angstrom": 2.485, "share_of_its_oxygens_on_Si": 0.53, "share_of_its_oxygens_on_Hf": 0.68}}, "Si_O_Si_bridges": 43, "oxygens_on_one_Si": 11, "O_O_bonds": 0}, "structure_from_the_learned_potentials": {"cell_angstrom": [10.5, 10.5, 28.0], "elements": "O O O O O Si Si O O O O O O O Si O O Si O O O Si Si Si Si O O Si O O O Si O Si O O O O O O O Si O O O Si O Si O O Si Si O O Si O Si O O Si Si O O O Si O Si O O Si O Si O O O O Hf Hf O Hf Hf O O O O O O O O Hf O O Hf Hf O Hf O Hf Hf O O O Hf O Hf Hf O Hf O Hf O O O O Hf O Hf Hf O Hf O Hf O Hf O O O O O O O O O O O O O O O Hf Hf Hf O O Sr O O Sr O O Sr Sr", "tags": "00010000110000011110000101110100111110010010011010111110110100111001111021121221221111122221212221111121122211212212122211121112221211222121211211111111", "positions_angstrom": [[8.595, 2.858, 5.289], [7.49, 2.323, 7.599], [4.572, 2.184, 7.884], [4.794, 4.126, 12.19], [8.938, 7.068, 8.541], [7.246, 3.088, 6.19], [4.482, 1.883, 6.294], [7.182, 4.684, 6.473], [5.61, 1.675, 12.99], [5.19, 10.359, 9.273], [0.291, 10.341, 7.954], [3.583, 8.041, 5.837], [9.866, 8.601, 6.248], [5.073, 6.066, 6.401], [10.054, 2.414, 5.891], [9.999, 3.964, 11.556], [2.183, 4.405, 12.007], [4.654, 1.434, 9.324], [2.391, 7.893, 16.62], [5.875, 2.416, 5.61], [7.478, 7.368, 6.439], [3.532, 6.531, 6.441], [8.811, 2.454, 8.521], [3.344, 8.159, 11.967], [6.568, 6.095, 6.976], [8.584, 3.709, 9.444], [3.133, 0.845, 9.844], [1.674, 1.016, 14.615], [2.935, 6.519, 7.962], [3.588, 4.914, 9.87], [10.207, 0.818, 5.553], [3.209, 9.513, 6.425], [1.501, 2.538, 15.174], [0.514, 7.502, 13.267], [0.653, 6.991, 14.751], [6.234, 10.034, 15.068], [9.058, 1.168, 9.456], [2.65, 5.409, 5.628], [6.499, 6.269, 8.597], [5.401, 2.363, 10.379], [4.184, 0.282, 6.049], [2.167, 3.931, 6.169], [1.046, 5.43, 9.844], [8.343, 9.506, 8.066], [10.048, 2.59, 7.501], [7.746, 6.772, 9.639], [2.983, 0.915, 13.611], [9.527, 10.202, 8.963], [8.017, 5.672, 10.799], [0.786, 3.398, 5.465], [3.636, 5.018, 11.476], [3.811, 7.801, 15.78], [9.889, 9.465, 10.375], [2.978, 8.665, 10.411], [0.757, 4.992, 11.404], [2.064, 4.099, 7.803], [3.654, 9.778, 9.454], [4.543, 9.218, 12.178], [1.741, 9.798, 5.829], [8.47, 4.142, 10.979], [8.673, 8.107, 7.272], [3.147, 9.31, 8.027], [0.375, 6.284, 12.206], [3.735, 6.569, 11.977], [8.714, 9.012, 11.556], [3.262, 2.797, 5.764], [2.335, 5.307, 8.874], [7.705, 8.073, 10.631], [7.978, 10.221, 12.217], [5.807, 2.808, 11.899], [9.698, 8.4, 12.771], [0.245, 10.005, 6.364], [3.906, 2.819, 22.644], [5.033, 2.636, 19.04], [4.506, 6.328, 15.751], [1.464, 2.818, 22.705], [8.89, 1.135, 18.545], [2.614, 4.568, 22.279], [9.114, 8.067, 20.69], [0.91, 9.802, 17.316], [0.025, 6.317, 21.18], [9.155, 9.823, 22.64], [4.982, 6.493, 18.866], [10.192, 8.212, 17.047], [4.774, 8.421, 16.989], [5.042, 9.8, 19.058], [1.856, 8.369, 12.658], [9.154, 2.822, 22.643], [6.713, 2.82, 22.698], [2.613, 1.067, 22.278], [6.394, 1.07, 20.879], [4.791, 3.646, 16.414], [7.86, 4.569, 22.272], [6.187, 2.713, 17.35], [1.464, 9.816, 22.703], [0.027, 2.819, 21.174], [9.116, 1.076, 20.687], [0.775, 3.009, 17.046], [3.733, 0.998, 18.609], [4.927, 0.957, 17.023], [7.641, 6.394, 18.827], [7.353, 8.037, 16.937], [2.613, 8.066, 22.28], [3.839, 8.69, 14.485], [0.833, 6.379, 17.09], [5.275, 6.32, 21.17], [6.389, 4.57, 20.881], [7.86, 8.069, 22.272], [9.945, 4.642, 16.97], [4.784, 10.394, 13.774], [3.866, 1.07, 20.693], [7.12, 4.638, 17.113], [6.713, 6.32, 22.696], [3.906, 9.822, 22.65], [8.795, 8.083, 18.568], [3.865, 8.074, 20.693], [3.514, 8.039, 18.652], [7.863, 1.07, 22.27], [1.142, 1.069, 20.889], [0.029, 9.817, 21.174], [1.898, 4.725, 16.618], [8.716, 4.629, 18.572], [10.27, 1.038, 16.984], [5.276, 2.819, 21.171], [10.256, 2.868, 18.953], [10.156, 6.344, 18.914], [7.753, 9.884, 18.655], [1.14, 4.57, 20.893], [1.466, 6.317, 22.711], [3.909, 6.32, 22.647], [10.247, 9.874, 19.06], [6.714, 9.82, 22.698], [2.183, 6.577, 18.654], [2.45, 9.821, 18.604], [9.111, 4.575, 20.688], [3.862, 4.574, 20.69], [9.155, 6.319, 22.652], [2.312, 2.292, 18.094], [1.142, 8.064, 20.891], [6.295, 9.916, 17.169], [5.275, 9.82, 21.175], [6.205, 6.424, 17.268], [7.733, 2.818, 18.81], [6.391, 8.071, 20.881], [8.536, 0.246, 14.448], [1.996, 0.037, 15.849], [0.362, 0.605, 13.768], [1.283, 0.198, 11.677], [7.532, 1.159, 16.838], [7.364, 3.343, 11.847], [3.488, 4.504, 18.369], [3.367, 4.212, 14.747]]}, "structure_after_r2SCAN": {"cell_angstrom": [10.5, 10.5, 28.0], "elements": "O O O O O Si Si O O O O O O O Si O O Si O O O Si Si Si Si O O Si O O O Si O Si O O O O O O O Si O O O Si O Si O O Si Si O O Si O Si O O Si Si O O O Si O Si O O Si O Si O O O O Hf Hf O Hf Hf O O O O O O O O Hf O O Hf Hf O Hf O Hf Hf O O O Hf O Hf Hf O Hf O Hf O O O O Hf O Hf Hf O Hf O Hf O Hf O O O O O O O O O O O O O O O Hf Hf Hf O O Sr O O Sr O O Sr Sr", "tags": "00010000110000011110000101110100111110010010011010111110110100111001111021121221221111122221212221111121122211212212122211121112221211222121211211111111", "positions_angstrom": [[8.595, 2.858, 5.289], [7.49, 2.323, 7.599], [4.572, 2.184, 7.884], [4.814, 4.412, 12.115], [8.938, 7.068, 8.541], [7.246, 3.088, 6.19], [4.482, 1.883, 6.294], [7.182, 4.684, 6.473], [5.512, 1.964, 12.98], [5.172, 10.396, 9.295], [0.291, 10.341, 7.954], [3.583, 8.041, 5.837], [9.866, 8.601, 6.248], [5.073, 6.066, 6.401], [10.054, 2.414, 5.891], [9.988, 4.1, 11.585], [2.158, 4.676, 12.022], [4.603, 1.448, 9.336], [2.047, 8.504, 16.329], [5.875, 2.416, 5.61], [7.478, 7.368, 6.439], [3.532, 6.531, 6.441], [8.811, 2.454, 8.521], [3.244, 8.484, 12.179], [6.568, 6.095, 6.976], [8.616, 3.715, 9.45], [3.078, 0.864, 9.781], [1.261, 1.618, 14.331], [2.935, 6.519, 7.962], [3.576, 5.118, 9.924], [10.207, 0.818, 5.553], [3.209, 9.513, 6.425], [1.061, 3.115, 14.92], [0.339, 7.727, 13.133], [0.53, 7.171, 14.597], [5.9, 10.47, 14.836], [9.086, 1.176, 9.452], [2.65, 5.409, 5.628], [6.499, 6.269, 8.597], [5.28, 2.476, 10.361], [4.184, 0.282, 6.049], [2.167, 3.931, 6.169], [0.998, 5.417, 9.776], [8.343, 9.506, 8.066], [10.048, 2.59, 7.501], [7.721, 6.819, 9.623], [2.623, 1.506, 13.368], [9.527, 10.202, 8.963], [8.015, 5.73, 10.773], [0.786, 3.398, 5.465], [3.611, 5.336, 11.521], [3.454, 8.235, 15.552], [9.855, 9.442, 10.345], [3.057, 8.622, 10.453], [0.715, 5.168, 11.373], [2.064, 4.099, 7.803], [3.642, 9.763, 9.493], [4.232, 9.849, 12.07], [1.741, 9.798, 5.829], [8.473, 4.211, 10.968], [8.673, 8.107, 7.272], [3.147, 9.31, 8.027], [0.3, 6.531, 12.026], [3.675, 6.838, 12.175], [8.587, 9.116, 11.483], [3.262, 2.797, 5.764], [2.335, 5.307, 8.874], [7.599, 8.137, 10.564], [7.869, 10.419, 11.952], [5.711, 3.044, 11.828], [9.444, 8.496, 12.734], [0.245, 10.005, 6.364], [3.558, 3.432, 22.385], [4.707, 3.228, 18.738], [4.106, 6.764, 15.698], [1.116, 3.431, 22.446], [8.556, 1.714, 18.297], [2.266, 5.18, 22.02], [8.766, 8.68, 20.431], [0.574, 10.372, 17.036], [-0.323, 6.93, 20.921], [8.807, 10.435, 22.382], [4.665, 7.136, 18.642], [9.881, 8.775, 16.758], [4.432, 9.007, 16.647], [4.709, 10.377, 18.773], [1.597, 8.678, 12.519], [8.806, 3.434, 22.384], [6.365, 3.432, 22.438], [2.265, 1.68, 22.019], [6.046, 1.683, 20.62], [4.466, 4.085, 16.021], [7.512, 5.182, 22.013], [5.847, 3.268, 17.05], [1.116, 10.428, 22.444], [-0.321, 3.432, 20.915], [8.768, 1.688, 20.428], [0.422, 3.575, 16.849], [3.41, 1.6, 18.347], [4.568, 1.483, 16.718], [7.314, 6.994, 18.593], [7.047, 8.639, 16.711], [2.265, 8.679, 22.021], [3.558, 8.823, 14.037], [0.496, 6.928, 16.851], [4.927, 6.932, 20.911], [6.041, 5.183, 20.622], [7.512, 8.681, 22.013], [9.577, 5.217, 16.729], [4.371, 10.919, 13.729], [3.518, 1.683, 20.434], [6.719, 5.226, 16.896], [6.365, 6.933, 22.437], [3.558, 10.435, 22.391], [8.497, 8.685, 18.315], [3.517, 8.686, 20.434], [3.196, 8.665, 18.401], [7.515, 1.683, 22.011], [0.794, 1.681, 20.63], [-0.319, 10.43, 20.915], [1.561, 5.246, 16.475], [8.363, 5.209, 18.337], [9.963, 1.618, 16.764], [4.928, 3.432, 20.912], [9.914, 3.469, 18.71], [9.824, 6.943, 18.664], [7.427, 10.483, 18.429], [0.792, 5.183, 20.634], [1.118, 6.93, 22.452], [3.561, 6.932, 22.388], [9.918, 10.434, 18.782], [6.366, 10.433, 22.439], [1.877, 7.196, 18.383], [2.127, 10.433, 18.296], [8.763, 5.188, 20.429], [3.514, 5.186, 20.431], [8.807, 6.931, 22.393], [1.999, 2.879, 17.834], [0.794, 8.676, 20.632], [5.989, 10.487, 16.947], [4.927, 10.433, 20.916], [5.913, 7.043, 17.077], [7.406, 3.388, 18.523], [6.043, 8.683, 20.622], [7.989, 1.097, 13.947], [1.642, 0.574, 15.503], [-0.008, 1.169, 13.436], [1.129, 0.498, 11.513], [7.19, 1.71, 16.551], [7.328, 3.417, 11.8], [3.227, 5.118, 18.096], [2.908, 4.813, 14.576]]}, "run_times": ["melt and quench of 2 cells with the learned potential PET-MAD, 64 runs (152 atoms): 2,214 to 6,472 s each on 4 vCPUs (AMD EPYC, Intel Xeon).", "r²SCAN relaxation, 128 runs (152 atoms): 79 to 532 s each on 16 vCPUs (AMD EPYC, Intel Xeon).", "HSE06 single point, 4 runs (152 atoms): 392 to 471 s each on 16 vCPUs (AMD EPYC)."]}